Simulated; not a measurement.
{"formula": "Y3Al5O12", "space_group": "Ia-3d", "property": "point defect", "of": {"defect": "Zr on Al's site", "site": ["Al", "16a", 0, 0, 0]}, "method": {"name": "DD-RSH-CAM supercell at one k-point, with the atoms relaxed from where r²SCAN left them after a search in PBEsol, and corrected for its size, with r²SCAN's changes of energy in a larger supercell of 160 atoms", "program": "VASP 6.6.1, with our DFT code for the band gap and the permittivities, and pydefect 0.10.1 for the correction", "known_error": "Seventeen donors' levels were 0.19 eV from measured ones on average, but the six deeper than 0.1 eV were 0.4 off and the worst 1.7; those tests had no larger supercell and no relaxation in the hybrid. This method failed a later check on impurities of many sorts, though it would have passed without the cases in Ge. It missed 6 of 24 measured levels, and we allowed at most a fifth. With each missed one put at a band edge, it was off by 19% of the gap on average, and a guess of mid-gap by 28%. That leaves out 82 more, which it hadn't settled or hadn't been run for. Of the 17 in hosts other than Ge it missed 3, and was off by 14%, against that guess's 25%."}, "notes": ["Where Zr has a partly filled d or f shell, its levels are less sure, since its starting structures and spins come from semilocal functionals, and a hybrid too can misplace such a shell.", "Each charge's spin was chosen at a k-point that splits degenerate levels, and in PBEsol unless another came close there, so a higher one may be the true one. Only the nearest neighbours are listed, so longer bonds may be left out. An element's sites are numbered in the order in which the structure lists them.", "The remaining notes are on the crystal's structure and ground state.", "The gap in r²SCAN is typically 20 to 30% too narrow, by our tests."], "caution": "Some of these results are doubtful; see the notes after them.", "structure": {"cell": {"a": 12.01}, "sites": [["Y", "24c", 0.125, 0, 0.25], ["Al", "16a", 0, 0, 0], ["Al", "24d", 0.375, 0, 0.25], ["O", "96h", 0.0307, 0.0504, 0.6489]], "relaxed_in": "r²SCAN", "starting_structure": "a measured one from the Crystallography Open Database"}, "values": {"host_band_gap_eV": 8.15, "stable_charges": [1, 0, -1], "further_charges_may_be_stable": true, "transition_levels": [{"charges": "+1/0", "above_valence_band_eV": 7.19, "below_conduction_band_eV": 0.95}, {"charges": "0/-1", "above_valence_band_eV": 7.35, "below_conduction_band_eV": 0.8}], "capture_of_a_carrier": {"charge_before": 0, "captures": "hole", "zero_phonon_line_eV": 7.19, "relaxation_energy_eV": 1.33, "mean_phonon_energy_meV": 65, "huang_rhys_factor": 20.4, "classical_barrier_to_nonradiative_capture_eV": 6.49, "emission_peak_if_radiative_eV": 5.87, "emission_width_at_300_K_eV": 0.75}}, "ground_state": {"method": "r²SCAN", "program": "our DFT code", "energy_above_hull_meV_per_atom": 0, "magnetic_order": "none"}, "notes_on_the_results": {"notes": ["Charges from +1 to −1 were calculated, in a supercell of 80 atoms whose images lie 10.4 Å apart. There, at one mean-value k-point, away from Γ, VASP relaxed 27 defect structures with PBEsol, and then, with r²SCAN, the best at each charge that the defect held. A relaxation stops, often at its first step in the second functional, once it is predicted to gain under 4 meV more in the first or 8 meV in the second, and that gain is counted. One that runs out of steps may have up to 50 meV left. The size correction (after Kumagai and Oba) uses a static permittivity of 11.1. Each of two sites of Al had its own search through the charges. The numbers here are for the site Al1, on which the defect costs least in r²SCAN, to within 0.05 eV, at a charge of 0.", "VASP then relaxed the perfect cell and four of the defect's structures in DD-RSH-CAM, on the same lattice. The perfect cell's atoms moved by up to 0.02 Å, which gained 0.06 eV, and the defect's structures were given the same moves beforehand. The valence-band top is the perfect cell's highest level, moved by r²SCAN's step from its k-point to the true top. The gap of 8.15 eV is DD-RSH-CAM's by our DFT code on r²SCAN's structure, plus the 0.04 eV by which relaxing widened it at the cell's k-point. DD-RSH-CAM's share of exact exchange falls from 100% at short range to 29% at long range, which is the inverse of the crystal's electronic permittivity, and is half way between at 0.3 Å.", "With r²SCAN, VASP also relaxed the states that are stable or nearly so in a larger supercell, of 160 atoms whose images lie 12.0 Å apart, and corrected them likewise. That changed their energies by −0.02 eV at +1, −0.05 eV at 0 and −0.07 eV at −1. DD-RSH-CAM wasn't run in that cell, and its energies at those charges are given the same changes.", "As the Fermi level rises through the gap, the defect's charge goes from +1 to 0, then −1. (+1/0) lies 7.19 eV above the valence-band top and 0.95 eV below the conduction-band bottom. (0/−1) lies 7.35 eV above the valence-band top and 0.80 eV below the conduction-band bottom.", "Counting from the valence-band top, the study from r²SCAN's energies, in HSE06's gap of 6.3 eV, has (+1/0) at 5.32 eV. That puts (+1/0) 0.94 eV below HSE06's conduction-band bottom. That study's energy at a charge of 0 isn't plain r²SCAN's, whose self-interaction tends to spread a carrier. The trapped electron's energy is taken from its orbital, as calculated in the same structure without that carrier.", "At a charge of +1, it has 6 O at 2.06 Å, where Al had 6 O at 1.92 Å. At a charge of 0, with one unpaired electron and 83% of the atoms' spin on one Zr and three Y, it has 6 O at 2.04 to 2.11 Å, where Al had 6 O at 1.92 Å. At a charge of −1, it has 6 O at 2.04 to 2.17 Å, where Al had 6 O at 1.92 Å.", "The defect's own relaxation in DD-RSH-CAM gained 0.04 eV at +1, 0.02 eV at 0 and 0.03 eV at −1. With self-interaction taken out, the study in r²SCAN traps an electron 0.94 eV from the conduction-band bottom, at a charge of 0. Methods can differ by half an eV or more on such a carrier, even on one structure.", "At a charge of 0 the defect can capture a hole from the valence-band top, which frees 7.19 eV. The atoms then move, by 2.4 amu^½ Å in mass-weighted distance, and give 1.33 eV to phonons, so the emission peaks at 5.87 eV. Of that relaxation, 0.40 eV is the correction for the cell's size, mostly for the ions' polarisation beyond it. The motion and its forces are only those within the cell. By the forces that set off that motion, the phonons' mean energy is 65 meV, and so the Huang–Rhys factor is 20. That makes the band 0.69 eV wide at half its height in the cold, and 0.75 eV at 300 K. The two states' parabolas cross 6.5 eV up, which is the classical barrier to capture without light. Any error in DD-RSH-CAM's gap passes into these energies. Stiff modes rule the phonons' mean energy, so the Huang–Rhys factor is a lower bound. This isn't the light of a transition within Zr's own d or f shells, which wasn't calculated. This hybrid's light wasn't checked against measurement.", "The levels on the other site are only for information, and are from r²SCAN's energies in the first supercell, counted from HSE06's valence-band top. On Al2 it costs 1.33 eV more in mid-gap, and has (+1/0) at 5.11 eV.", "No starting structure put a second electron into the first one's distortion, so a state with two may lie lower than any here, which would deepen its level or add one.", "The charge 0 is stable by only 0.08 eV, which is within this method's error, so it may not be stable at all. In the study in r²SCAN, the last electron at a charge of −1 is bound hardly more deeply, if at all, than one that traps itself in the perfect crystal, which gains perhaps 0.25 eV with its self-interaction avoided. So it may belong or pass to the host, and that charge may not be stable. In our tests on nine oxides of Zn, Cd or main-group metals, DD-RSH-CAM's gap was always wider than the measured one, by 0.7 eV on average. So this gap may be too wide, and levels may lie nearer one edge or both than is given.", "The functionals r²SCAN and DD-RSH-CAM agree that this defect can turn positive (a donor level), but not on whether it can also turn negative (an acceptor level): in r²SCAN it is stable at a charge of +1 and 0; in DD-RSH-CAM at +1, 0 and −1. A level counts here however deep it is, and needn't dope the crystal. Further charges may be stable in each. The defect has no settled list of charges in HSE06. The one level that can be compared is (+1/0): r²SCAN and DD-RSH-CAM put it 85% and 88% of the way up their gaps, and differ by 3% of the gap. Levels that aren't settled in HSE06 are left out of this comparison, and the functionals may differ more on those. These results aren't independent: each hybrid starts from r²SCAN's structures and spins and tries no other charge, and r²SCAN takes HSE06's band edges."]}, "run_times": {"this_property": ["Our DFT code, r²SCAN DFPT permittivity and Born charges with their ground state (80 atoms, 3×3×3 k-mesh, further k-points of its own for the field's response): 52 s on 16 vCPUs (Intel Xeon).", "Our DFT code, RPA@r²SCAN dielectric matrix at one q-point with its ground state (80 atoms, 1 k-point, 3,614 empty bands, 100 eV screening cutoff): 3.1 min on 16 vCPUs (AMD EPYC).", "Our DFT code, DD-RSH-CAM single point (80 atoms, 2×2×2 k-mesh): 2.1 min on 16 vCPUs (AMD EPYC).", "Our DFT code, DD-RSH-CAM's screened stand-in single point with band energies (80 atoms, 2×2×2 k-mesh, bands at 1 k-point): 2.2 min on 32 vCPUs (AMD EPYC).", "Our DFT code, r²SCAN single point (80 atoms, 3×3×3 k-mesh): 9 s on 16 vCPUs (AMD EPYC).", "Our DFT code, HSE06 single point with band energies (80 atoms, 2×2×2 k-mesh, bands at 1 k-point): 2.5 min on 32 vCPUs (AMD EPYC).", "Our DFT code, r²SCAN single point with band energies (80 atoms, 3×3×3 k-mesh, bands at 4 k-points): 14 s on 16 vCPUs (AMD EPYC).", "Our DFT code, r²SCAN DFPT Γ-point phonons, permittivity and Born charges with their ground state (80 atoms, 3×3×3 k-mesh, further k-points of its own for the field's response): 4.8 min on 16 vCPUs (AMD EPYC).", "pydefect, finite-size charge corrections, 46 runs: 2 to 3 s each on 4 vCPUs, summing to 1.9 min.", "Its runs, timed or not, include those on the perfect crystal, and the semilocal search for the defect's structures."]}}